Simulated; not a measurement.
{"material": "amorphous Si₅₁B₃₄Ge₁₅ oxide", "nominal_atomic_percent": {"B": 12.01, "Ge": 5.3, "O": 64.66, "Si": 18.02}, "how_its_cells_were_made": "The learned potential PET-MAD-S 1.6 cooled 6 melts of about 100 atoms (starting temperature 4100 to 4500 K) at 110 to 120 K/ps, with its pressure corrected to DFT's, to 45% of their starting temperature, and then to 300 K in a few ps. VASP, in r²SCAN+rVV10 without spin, then relaxed each glass's atoms and volume at 0 K. Springs kept the hot anions from pairing. So fast a quench leaves more disorder than a real glass has, and the composition may really crystallise or unmix.", "cell": "Number 5 of 6. One cell's values scatter about the glass's.", "atoms_in_the_cell": {"B": 12, "Ge": 5, "O": 64, "Si": 18}, "structure": {"method": "A learned potential's quench, last relaxed in r²SCAN+rVV10 by our DFT code.", "cubic_cell_side_angstrom": 11.115, "positions_angstrom": {"B": [[2.99, 7.98, 2.69], [7.46, 9.14, 1.47], [9.27, 4.52, 2.28], [8.85, 10.66, 6.24], [1.08, 6.41, 2.92], [1.67, 10.21, 4.45], [3.16, 10.22, 1.52], [0.23, 6.76, 0.78], [0.55, 4.23, 8.26], [4.73, 6.31, 2.55], [8.64, 4.9, 4.66], [9.1, 11.05, 2.09]], "Ge": [[7.98, 7.03, 8.31], [5.23, 11.05, 7.67], [4.7, 4.24, 7.78], [10.03, 9.38, 8.42], [0.75, 3.77, 2.14]], "O": [[2.16, 7.02, 9.37], [4.32, 5.86, 8.33], [5.59, 10.72, 4.08], [10.26, 4.03, 1.47], [7.74, 0.04, 5.6], [8.67, 0.89, 9.93], [2.56, 9.15, 2.15], [0.96, 5.66, 0.3], [9.47, 0.64, 3.2], [3.87, 5.3, 2.27], [2.23, 3.5, 1.23], [6.3, 4.17, 7.12], [8.2, 6.18, 4.36], [5.71, 9.82, 6.55], [7.95, 10.3, 2.02], [0.04, 1.58, 10.47], [1.09, 9.05, 4.9], [4.74, 1.1, 10.67], [3.51, 5.33, 10.79], [7.33, 8.75, 4.66], [7.88, 7.95, 2.0], [9.91, 11.11, 1.0], [8.36, 2.75, 8.03], [6.81, 2.67, 10.18], [8.23, 5.32, 8.49], [8.58, 4.38, 5.92], [4.22, 1.14, 6.92], [4.83, 3.41, 0.68], [4.31, 7.62, 2.59], [0.13, 7.03, 2.09], [1.92, 2.03, 5.92], [2.39, 0.99, 9.46], [3.02, 10.37, 4.63], [3.04, 10.29, 0.17], [4.5, 7.71, 10.33], [10.97, 7.47, 10.77], [7.53, 7.23, 6.66], [0.3, 1.34, 7.83], [6.53, 9.15, 0.43], [4.45, 3.19, 9.13], [9.18, 4.17, 3.62], [0.9, 0.05, 3.88], [9.98, 10.39, 5.52], [0.17, 5.46, 8.73], [8.77, 10.29, 7.56], [6.58, 0.81, 8.32], [0.55, 2.28, 2.96], [3.77, 0.09, 2.25], [8.39, 5.34, 1.68], [1.3, 3.41, 9.08], [0.21, 9.02, 7.32], [10.62, 10.23, 9.78], [10.54, 1.85, 5.3], [9.45, 7.79, 8.78], [6.77, 7.92, 9.16], [1.0, 5.1, 3.27], [9.82, 7.84, 5.41], [4.28, 10.32, 8.93], [3.79, 3.69, 6.4], [2.15, 7.13, 3.34], [4.0, 1.73, 4.4], [6.06, 6.06, 2.74], [6.58, 6.51, 0.25], [0.18, 3.81, 7.01]], "Si": [[3.66, 6.48, 9.69], [3.52, 2.16, 5.9], [8.22, 7.53, 5.25], [10.87, 1.19, 3.83], [7.89, 4.17, 7.37], [7.26, 6.45, 1.74], [7.61, 1.76, 9.09], [10.86, 9.03, 5.76], [6.09, 7.86, 10.61], [3.59, 0.12, 10.1], [10.05, 0.41, 10.58], [0.78, 6.38, 9.91], [1.04, 1.8, 9.22], [4.1, 0.2, 3.84], [6.58, 10.1, 5.19], [0.43, 2.27, 6.49], [3.57, 4.38, 0.98], [5.22, 2.62, 10.45]]}}, "density": {"method": "The volume that VASP's r²SCAN+rVV10 gave after the learned potential's quench.", "known_error": "It was 4% from the measured density (root mean square) in 45 oxide glasses and dense films.", "g_per_cm3": 2.45}, "thermal_conductivity": {"method": "Calculated by the harmonic theory of Allen and Feldman, in r²SCAN+rVV10 without spin, by our plane-wave PAW DFT code. That relaxed the cell's atoms again at its volume, to 0.003 eV/Å, and found its force constants by perturbation theory, at 500 eV and Γ. They were interpolated to 4×4×4 wavevectors, with the long-ranged forces of the Born charges. A mode's diffusivity sums its couplings to the others by the heat flux, and we gave that sum's delta function a Gaussian's standard deviation of 1.6 meV, which is four spacings of the lower half of the modes. The modes have Bose–Einstein statistics, and the structure is frozen at every temperature. Anharmonicity, the long free paths of sound waves, any electrons' heat and a film's interfaces are left out.", "known_error": "It usually reads low, and it failed its check on films. For about 55 bulk oxide glasses at room temperature, it gave a median 0.8 of the measured value, and 0.65 to 1.1 for eight in ten. About a quarter of those were measured as diffusivities, which we multiplied by our own heat capacities. For 19 oxide and nitride films the median was 0.8 too, but that range was 0.5 to 1.6, and it predicted the changes between one laboratory's films no better than assuming none. In–Zn and In–Ga–Zn oxides read 0.45 to 0.75, and no oxide of Hf or Zr could be checked. Other temperatures are nearly unchecked, and the cold values can be much lower still, as Si₃N₄'s was at 100 K.", "cautions": ["Some of these results are doubtful; see the notes after them."], "at_300_k_w_per_m_k": 0.592, "along_x_y_and_z_at_300_k_w_per_m_k": [0.666, 0.544, 0.567], "by_temperature_w_per_m_k": {"100 K": 0.319, "150 K": 0.422, "200 K": 0.495, "250 K": 0.55, "300 K": 0.592, "400 K": 0.655, "500 K": 0.698, "600 K": 0.727}, "notes_on_the_results": {"cautions": ["In this cell, some interpolated modes away from Γ are imaginary, and are left out."]}}, "dielectric_response": {"method": "Perturbation theory in r²SCAN+rVV10 by our DFT code, on a shifted 2×2×2 mesh, with the ions' part from the harmonic modes at Γ. One soft mode can dominate that part in a cell.", "known_error": "These weren't themselves checked against measurements. In 356 oxide cells both constants were a median 2% above those of a method in VASP, whose static constant erred by about 25% against measured oxides. That one was 1.6 to 1.8 times too high for five of nine films with much La or Zr, and only 0.4 to 0.6 of the four highest measured constants, those of Nb₂O₅, SrTa₂O₆, LaLuO₃ and a bismuth borate.", "electronic_dielectric_constant": 2.24, "static_dielectric_constant": 4.01, "mean_born_charges_e": {"B": 2.19, "Ge": 3.18, "O": -1.56, "Si": 3.21}}, "run_times": ["r²SCAN+rVV10 relaxation, perturbation theory with a field and Allen–Feldman sums in our DFT code (99 atoms): 680 s on 16 vCPUs (Intel Xeon)."]}